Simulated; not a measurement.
{"formula": "C10H16I2N4S2Zn", "space_group": "P-1", "property": "orbital make-up of the electronic states", "method": {"name": "r²SCAN+rVV10, with Löwdin's projections of the states", "program": "our DFT code", "known_error": "In our tests on 61 crystals, our DFT code and VASP agreed within 0.05 eV on a centre and 1 point on a share nine times in ten, but another choice of orbitals often changes a share by 10 to 60% of itself, and typically moves a centre by 0.1 eV, or by 0.3 for an early metal's d and 0.7 for a metal's p."}, "notes": ["Our DFT code projects the states on free atoms' orbitals, made orthogonal by Löwdin's method, and our own script averages over energy, so counts and shares are approximate.", "A shell's centre is the mean energy of the middle 80% of its filled states, over all its element's atoms, and its marks are the means around their 10% and 90% points. Its count includes its share of the bonds, so a formally empty shell has one too.", "In our tests against measurement (in arXiv:1505.05245 and arXiv:2007.11150), r²SCAN put the d states of Zn and Cd 1.6 to 3.2 eV too high.", "Energies are from the valence-band top, and states are counted down to −12 eV, or −17 for Zn 3d. A shell may have gaps between its marks, so its centre is a mean and needn't be a level. Weight in a distant band can pull a mark far out, and the centre too.", "The shares of the highest filled and the lowest empty state are means over any states that are degenerate with them. Those within 0.3 eV can differ, since a flatter band nearby can outweigh that state.", "The rest of the states lies in shells that aren't named, such as most elements' outer s, or in no orbital, as between the atoms. Most metals' empty p shells aren't projected on, so their neighbours' counts and shares take in part of that weight.", "These states are calculated without spin–orbit coupling, which would split I 5p.", "The remaining notes are on the crystal's structure and ground state.", "In a crystal of molecules, the gap in r²SCAN+rVV10 was typically 35 to 45% narrower than by G₀W₀ in our tests.", "With spin–orbit coupling a gap in r²SCAN+rVV10 is usually too narrow, so it needn't be nearer the real one than the gap without."], "caution": "Some of these results are doubtful; see the notes after them.", "values": {"filled_shells": {"N 2p": {"electrons_per_atom": 3.4, "centre_eV": -5.42, "lower_mark_eV": -10.2, "upper_mark_eV": -1.9}, "H 1s": {"electrons_per_atom": 0.7, "centre_eV": -6.0, "lower_mark_eV": -10.4, "upper_mark_eV": -3.5}, "Zn 3d": {"electrons_per_atom": 10.0, "centre_eV": -5.53, "lower_mark_eV": -6.1, "upper_mark_eV": -4.3}, "C 2p": {"electrons_per_atom": 2.9, "centre_eV": -5.43, "lower_mark_eV": -9.4, "upper_mark_eV": -1.4}, "S 3p": {"electrons_per_atom": 4.0, "centre_eV": -2.68, "lower_mark_eV": -6.7, "upper_mark_eV": -0.3}, "I 5p": {"electrons_per_atom": 5.6, "centre_eV": -0.72, "lower_mark_eV": -2.2, "upper_mark_eV": -0.1}}, "shares_within_0.3_eV_of_the_valence_band_top_percent": {"I 5p": 55, "S 3p": 24, "C 2p": 15, "N 2p": 2, "H 1s": 2, "the rest": 2}, "shares_within_0.3_eV_of_the_conduction_band_bottom_percent": {"C 2p": 43, "N 2p": 29, "S 3p": 7, "H 1s": 4, "the rest": 15}, "shares_of_the_highest_filled_state_percent": {"I 5p": 57, "S 3p": 22, "C 2p": 15, "N 2p": 2, "H 1s": 2, "the rest": 1}, "shares_of_the_lowest_empty_state_percent": {"C 2p": 42, "N 2p": 28, "H 1s": 6, "S 3p": 6, "I 5p": 1, "the rest": 18}}, "structure": {"cell": {"a": 8.724, "b": 8.964, "c": 11.615, "alpha": 89.89, "beta": 87.77, "gamma": 70.38}, "sites": [["N", "2i", 0.0092, 0.1778, 0.1254], ["N", "2i", 0.0175, 0.3132, 0.3712], ["N", "2i", 0.2066, 0.3949, 0.4411], ["N", "2i", 0.2133, 0.0115, 0.0243], ["H", "2i", -0.009, 0.1745, 0.5161], ["H", "2i", 0.0755, 0.6515, 0.0064], ["H", "2i", 0.1806, 0.1375, 0.8648], ["H", "2i", 0.2289, 0.2788, 0.6038], ["H", "2i", 0.2931, 0.2591, 0.1328], ["H", "2i", 0.2858, 0.5836, 0.4005], ["H", "2i", 0.3285, 0.5055, 0.5419], ["H", "2i", 0.325, 0.0865, 0.321], ["H", "2i", 0.3605, 0.8596, 0.8993], ["H", "2i", 0.3358, 0.7682, 0.0321], ["H", "2i", 0.3295, 0.43, 0.0775], ["H", "2i", 0.4006, 0.8883, 0.37], ["H", "2i", 0.4104, 0.3528, 0.2114], ["H", "2i", 0.4443, 0.3998, 0.4197], ["H", "2i", 0.4581, 0.9323, 0.2294], ["H", "2i", 0.4648, 0.8838, 0.0234], ["Zn", "2i", 0.1396, 0.7167, 0.7403], ["C", "2i", 0.0117, 0.2366, 0.0168], ["C", "2i", 0.0514, 0.2511, 0.4787], ["C", "2i", 0.1143, 0.3988, 0.349], ["C", "2i", 0.1336, 0.0415, 0.1292], ["C", "2i", 0.1385, 0.1345, 0.953], ["C", "2i", 0.1696, 0.3005, 0.5227], ["C", "2i", 0.3083, 0.3711, 0.1557], ["C", "2i", 0.3242, 0.4762, 0.4514], ["C", "2i", 0.3524, 0.8724, -0.0072], ["C", "2i", 0.3599, 0.9625, 0.2951], ["S", "2i", 0.1207, 0.5024, 0.2238], ["S", "2i", 0.1842, 0.9176, 0.2471], ["I", "2i", 0.2909, 0.8912, 0.6451], ["I", "2i", 0.345, 0.4517, 0.8082]], "relaxed_in": "r²SCAN+rVV10", "starting_structure": "a measured one from the Crystallography Open Database"}, "ground_state": {"method": "r²SCAN+rVV10", "program": "our DFT code", "energy_above_hull_meV_per_atom": 206, "magnetic_order": "none"}, "notes_on_the_results": {"notes": ["What a shell has below the lowest energy that is counted, as in the 2s bands of N, O and F, is left out, so its count can be short. That limit may run through a band here, so the marks and centres of N 2p and H 1s may depend on it.", "The remaining notes are on the crystal's structure and ground state.", "Its volume ends 6% smaller than in the measured structure from which it began. The calculation leaves out thermal and zero-point expansion.", "The ground state's band edges weren't searched for again with spin–orbit coupling, so its gap with that may be too wide."]}, "run_times": {"this_property": ["Our DFT code, r²SCAN+rVV10 single point with density of states (70 atoms, 3×3×3 k-mesh, 245-point k-mesh for the density of states): 5.1 min on 16 vCPUs (Intel Xeon)."]}}